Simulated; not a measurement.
{"material": "amorphous SiO₂/largely crystalline HfO₂ with an oxide layer of 75% Li and 25% Pr", "family": "dipole layers between amorphous silica and largely crystalline hafnia", "design": {"dopant": "Pr", "codopant": "Li", "share": 75}, "added_cations_1e14_per_cm2": {"Li": 5.44, "Pr": 1.81}, "method": "Learned potentials made this structure. NEP89 quenched the two films, and PET-MAD relaxed them, and then, with every mass set to 25 u, melted the middle of the stack at 5000 K, held it at 3200 K for 4.5 ps, cooled it to 1400 K in 9 ps and then to 100 K, and relaxed it. r²SCAN in our DFT code at 500 eV (PAW, Γ point, dipole correction) then relaxed it for up to 12 steps, towards 0.12 eV/Å. Atoms tagged 0 stayed where the potentials put them, and those tagged 2 moved as one body. The undoped stacks' and crystalline oxides' values were calculated beforehand in our DFT code, with the same PAW files. A threshold shift is the vacuum step of a blank, which is the same stack with a layer of HfO₂, less this stack's. The learned potential is poor for open 4f shells, so it melted La in place of Pr, and only the DFT relaxation tells the two apart. There Pr is trivalent, with its 4f electrons held in the core, so their levels are left out of the gap.", "check_against_measurements": "This method missed its check: for six elements, differences between mean shifts were 0.32 V off, where 0.25 was allowed and predicting no change gives 0.44. That supports a large change's direction, and not its size. The other quantities are unchecked. No measured shift was compared for Li. No measured shift was compared for Pr.", "limits": "There is no silicon channel, gate metal or fixed charge, and the layer was put at the interface by hand. The potentials have no explicit long-range electrostatics. PET-MAD's energies favour large dipoles more than r²SCAN's do, so it probably exaggerates differences between layers. The slab's free faces can set its gap. The melt's height is fixed by an assumed volume for each oxide, which the added thickness mostly repeats.", "note": "This is one small glass. Its step scatters from glass to glass by 0.6 to 1.2 V, depending on the layer, so only the mean of many is a prediction. A state's shares are as our DFT code divides it among the atoms, and another division would give other shares.", "caution": "Some of these results are doubtful; see the notes after them.", "zero_of_the_shifts": "The blank only adds HfO₂ to HfO₂, which should shift nothing, yet its vacuum step lies 0.26 ± 0.05 V from that of the stack with no layer, for an unknown cause. So the zero of these shifts is unsure by about that much, and those from the blank were mostly more negative than the measured ones.", "threshold_shift_of_all_cells_V": {"mean": -0.906, "standard_error": 0.068, "cells": 128, "mean_from_the_stack_with_no_layer": -0.641}, "r2SCAN": {"vacuum_step_hafnia_less_silica_eV": -0.367, "slab_gap_eV": 3.332, "highest_filled_state_shares": {"O": 0.94, "Si": 0.0, "Hf": 0.04, "Li": 0.01, "Pr": 0.0}, "lowest_empty_state_shares": {"O": 0.54, "Si": 0.44, "Hf": 0.0, "Li": 0.02, "Pr": 0.0}, "threshold_shift_V": -0.609, "largest_force_left_eV_per_angstrom": 0.05, "dopants": {"Li": {"effective_coordination_number": 3.19, "oxygen_bond_angstrom": 1.949, "share_of_its_oxygens_on_Si": 0.52, "share_of_its_oxygens_on_Hf": 0.62}, "Pr": {"effective_coordination_number": 6.4, "oxygen_bond_angstrom": 2.461, "share_of_its_oxygens_on_Si": 0.38, "share_of_its_oxygens_on_Hf": 0.69}}, "Si_O_Si_bridges": 43, "oxygens_on_one_Si": 10, "O_O_bonds": 0}, "structure_from_the_learned_potentials": {"cell_angstrom": [10.5, 10.5, 28.0], "elements": "O O O O O O Si O Si Si Si O O O O O Si Si Si O O O O O O Si Si Si O O O Si O O O O Si O O O O Si O O O O Si Si O O Si Si O O Si O O O O O Si Si Si Si O O O Si O O O Si O O Hf O O Hf O Hf O O O Hf O Hf O O O O Hf O Hf Hf Hf Hf O O O O O O Hf O O O Hf O Hf O O O O Hf O O Hf Hf O O O Hf O O Hf O Hf O O O Hf Hf O O O Hf Hf O O O O Hf O O O Li Pr O Li Li O O Li Li O O Pr Li", "tags": "10111001101101000101001001100010000101111001000010001111001111100101010121112212222122111221211121121122211112112222121221122112211122122111222111111111111111", "positions_angstrom": [[8.363, 2.555, 10.066], [5.072, 6.774, 6.568], [6.082, 5.839, 9.831], [8.631, 4.052, 12.138], [0.082, 8.531, 11.919], [7.881, 7.636, 6.231], [1.552, 8.604, 6.573], [5.639, 8.191, 10.894], [4.742, 4.93, 9.625], [4.148, 9.952, 6.406], [5.524, 1.852, 10.368], [3.7, 5.137, 10.83], [2.979, 3.093, 6.475], [6.755, 2.644, 14.2], [3.766, 5.393, 8.298], [9.77, 1.144, 8.663], [4.413, 2.364, 6.707], [4.37, 8.288, 11.986], [8.202, 1.289, 9.066], [5.406, 3.425, 9.889], [1.189, 4.68, 8.057], [5.832, 3.13, 6.399], [1.405, 0.136, 12.577], [2.469, 7.542, 7.438], [9.342, 5.638, 5.51], [9.862, 7.226, 11.219], [5.886, 9.632, 14.369], [9.357, 4.074, 5.956], [6.7, 7.83, 8.422], [0.802, 9.751, 7.437], [0.529, 6.784, 10.127], [0.252, 5.694, 8.918], [4.373, 0.968, 5.858], [9.897, 6.681, 7.918], [2.63, 5.498, 5.975], [8.28, 7.412, 10.621], [3.447, 0.871, 8.86], [0.281, 2.767, 11.29], [0.878, 9.898, 10.005], [5.808, 1.886, 11.974], [9.874, 6.249, 12.52], [7.42, 2.819, 6.679], [1.883, 1.278, 8.677], [5.17, 4.353, 12.908], [0.444, 3.66, 5.869], [4.423, 2.023, 8.295], [1.805, 4.212, 6.6], [0.62, 0.262, 8.676], [4.91, 9.415, 13.053], [3.784, 10.035, 7.998], [9.432, 7.019, 6.378], [6.34, 7.835, 6.845], [2.89, 8.73, 11.415], [9.758, 4.713, 9.761], [6.722, 7.328, 9.977], [2.54, 4.727, 13.138], [8.34, 2.939, 5.27], [7.462, 1.465, 7.612], [4.207, 6.845, 12.719], [4.121, 0.937, 10.347], [5.427, 2.792, 13.299], [9.157, 4.998, 13.362], [3.867, 5.255, 12.454], [3.541, 6.37, 7.023], [8.438, 3.956, 7.355], [6.784, 0.759, 9.893], [2.795, 9.296, 5.701], [9.455, 3.511, 10.815], [5.598, 9.187, 6.281], [8.089, 5.508, 14.423], [0.24, 7.899, 5.834], [1.394, 9.482, 11.493], [7.75, 3.074, 20.711], [6.51, 3.696, 16.782], [4.903, 8.221, 17.148], [1.052, 6.707, 16.789], [7.749, 10.075, 20.712], [3.911, 1.32, 21.208], [4.068, 2.244, 14.019], [1.246, 6.569, 22.304], [7.794, 1.322, 22.669], [10.278, 6.571, 20.91], [10.277, 3.071, 20.912], [7.794, 6.452, 18.593], [2.541, 4.82, 22.68], [1.246, 3.069, 22.304], [1.19, 8.16, 18.819], [7.328, 10.139, 13.801], [3.788, 3.102, 17.012], [7.793, 4.821, 22.667], [6.501, 3.068, 22.298], [3.716, 8.28, 19.014], [9.163, 4.82, 21.196], [2.414, 3.125, 18.589], [5.126, 4.854, 17.581], [3.779, 1.406, 15.876], [0.1, 1.319, 22.724], [3.784, 6.46, 17.055], [6.48, 1.358, 18.412], [5.354, 1.318, 22.73], [8.815, 2.515, 16.613], [8.507, 10.398, 16.671], [1.247, 10.068, 22.304], [0.099, 4.821, 22.726], [2.5, 6.573, 20.722], [6.272, 6.594, 17.258], [2.296, 6.498, 18.476], [8.952, 4.793, 18.852], [0.087, 0.957, 16.38], [10.276, 10.069, 20.913], [8.944, 1.428, 19.129], [3.343, 1.243, 19.07], [5.024, 10.069, 20.917], [6.5, 6.568, 22.297], [2.541, 1.323, 22.681], [5.353, 8.318, 22.729], [7.625, 3.003, 18.445], [9.164, 1.32, 21.196], [1.252, 4.799, 18.579], [2.498, 3.074, 20.721], [7.751, 6.573, 20.711], [7.827, 10.294, 18.565], [8.914, 6.806, 16.915], [2.541, 8.322, 22.678], [3.913, 8.319, 21.207], [8.835, 8.364, 18.976], [10.35, 8.286, 17.225], [5.353, 4.819, 22.729], [7.793, 8.321, 22.666], [0.564, 10.362, 17.998], [2.355, 9.89, 18.668], [7.848, 1.226, 15.187], [0.099, 8.318, 22.726], [5.024, 3.069, 20.917], [6.182, 9.164, 18.271], [6.5, 10.068, 22.298], [9.164, 8.319, 21.196], [0.235, 9.402, 15.659], [9.681, 1.213, 14.468], [6.444, 4.769, 19.054], [5.025, 6.568, 20.915], [3.911, 4.819, 21.208], [2.498, 10.075, 20.722], [3.714, 4.776, 19.087], [10.444, 4.362, 14.17], [0.034, 9.936, 13.861], [10.27, 4.692, 16.699], [3.64, 10.02, 17.012], [1.124, 5.783, 13.523], [6.807, 0.112, 12.005], [0.962, 2.542, 17.379], [5.817, 8.318, 15.295], [5.058, 0.283, 18.583], [7.08, 4.193, 15.125], [1.906, 1.233, 15.35], [5.545, 0.415, 15.348], [1.397, 2.448, 13.211], [7.453, 6.932, 15.535]]}, "structure_after_r2SCAN": {"cell_angstrom": [10.5, 10.5, 28.0], "elements": "O O O O O O Si O Si Si Si O O O O O Si Si Si O O O O O O Si Si Si O O O Si O O O O Si O O O O Si O O O O Si Si O O Si Si O O Si O O O O O Si Si Si Si O O O Si O O O Si O O Hf O O Hf O Hf O O O Hf O Hf O O O O Hf O Hf Hf Hf Hf O O O O O O Hf O O O Hf O Hf O O O O Hf O O Hf Hf O O O Hf O O Hf O Hf O O O Hf Hf O O O Hf Hf O O O O Hf O O O Li Pr O Li Li O O Li Li O O Pr Li", "tags": "10111001101101000101001001100010000101111001000010001111001111100101010121112212222122111221211121121122211112112222121221122112211122122111222111111111111111", "positions_angstrom": [[8.326, 2.581, 10.014], [5.072, 6.774, 6.568], [6.069, 5.83, 9.823], [8.602, 4.043, 12.068], [0.058, 8.526, 11.899], [7.881, 7.636, 6.231], [1.552, 8.604, 6.573], [5.615, 8.176, 10.863], [4.74, 4.913, 9.62], [4.148, 9.952, 6.406], [5.534, 1.842, 10.323], [3.666, 5.087, 10.796], [2.979, 3.093, 6.475], [6.696, 2.619, 14.099], [3.766, 5.393, 8.298], [9.77, 1.144, 8.663], [4.413, 2.364, 6.707], [4.316, 8.256, 11.924], [8.202, 1.289, 9.066], [5.425, 3.417, 9.852], [1.189, 4.68, 8.057], [5.832, 3.13, 6.399], [1.408, 0.129, 12.511], [2.469, 7.542, 7.438], [9.342, 5.638, 5.51], [9.852, 7.208, 11.219], [5.841, 9.592, 14.242], [9.357, 4.074, 5.956], [6.7, 7.83, 8.422], [0.802, 9.751, 7.437], [0.526, 6.774, 10.126], [0.252, 5.694, 8.918], [4.373, 0.968, 5.858], [9.897, 6.681, 7.918], [2.63, 5.498, 5.975], [8.269, 7.398, 10.609], [3.447, 0.871, 8.86], [0.245, 2.726, 11.231], [0.847, 9.863, 9.972], [5.786, 1.863, 11.918], [9.861, 6.227, 12.51], [7.42, 2.819, 6.679], [1.883, 1.278, 8.677], [5.102, 4.326, 12.874], [0.444, 3.66, 5.869], [4.423, 2.023, 8.295], [1.805, 4.212, 6.6], [0.62, 0.262, 8.676], [4.811, 9.414, 12.964], [3.784, 10.035, 7.998], [9.432, 7.019, 6.378], [6.34, 7.835, 6.845], [2.85, 8.684, 11.321], [9.753, 4.709, 9.731], [6.713, 7.311, 9.974], [2.473, 4.706, 13.104], [8.34, 2.939, 5.27], [7.462, 1.465, 7.612], [4.156, 6.817, 12.662], [4.133, 0.914, 10.327], [5.359, 2.757, 13.229], [9.126, 4.957, 13.305], [3.803, 5.228, 12.421], [3.541, 6.37, 7.023], [8.438, 3.956, 7.355], [6.791, 0.734, 9.868], [2.795, 9.296, 5.701], [9.441, 3.499, 10.771], [5.598, 9.187, 6.281], [8.028, 5.438, 14.338], [0.24, 7.899, 5.834], [1.377, 9.458, 11.457], [7.578, 2.973, 20.502], [6.325, 3.553, 16.611], [4.772, 8.102, 16.95], [0.913, 6.602, 16.555], [7.578, 9.974, 20.503], [3.74, 1.219, 21.0], [3.988, 2.182, 13.899], [1.074, 6.468, 22.095], [7.622, 1.221, 22.46], [10.106, 6.47, 20.701], [10.106, 2.97, 20.703], [7.622, 6.371, 18.391], [2.369, 4.719, 22.471], [1.075, 2.968, 22.095], [1.054, 8.06, 18.6], [7.269, 10.07, 13.634], [3.624, 3.017, 16.826], [7.622, 4.721, 22.458], [6.329, 2.968, 22.089], [3.574, 8.171, 18.802], [8.992, 4.719, 20.987], [2.261, 3.036, 18.399], [4.967, 4.752, 17.388], [3.705, 1.305, 15.755], [-0.072, 1.219, 22.515], [3.638, 6.366, 16.838], [6.32, 1.219, 18.21], [5.182, 1.218, 22.521], [8.667, 2.454, 16.45], [8.407, 10.307, 16.488], [1.075, 9.968, 22.095], [-0.072, 4.72, 22.517], [2.328, 6.472, 20.514], [6.125, 6.468, 17.034], [2.149, 6.4, 18.259], [8.767, 4.696, 18.653], [-0.019, 0.875, 16.235], [10.104, 9.968, 20.704], [8.782, 1.323, 18.916], [3.199, 1.144, 18.848], [4.853, 9.969, 20.708], [6.329, 6.468, 22.088], [2.369, 1.222, 22.472], [5.182, 8.218, 22.52], [7.44, 2.888, 18.264], [8.992, 1.219, 20.988], [1.097, 4.718, 18.412], [2.327, 2.973, 20.512], [7.579, 6.472, 20.502], [7.688, 10.174, 18.371], [8.765, 6.723, 16.745], [2.37, 8.221, 22.469], [3.741, 8.218, 20.998], [8.706, 8.268, 18.785], [10.22, 8.184, 17.023], [5.182, 4.718, 22.52], [7.621, 8.22, 22.457], [0.447, 10.285, 17.836], [2.233, 9.785, 18.462], [7.772, 1.173, 15.043], [-0.072, 8.217, 22.517], [4.853, 2.968, 20.708], [6.066, 8.99, 18.103], [6.329, 9.967, 22.09], [8.992, 8.218, 20.987], [0.16, 9.316, 15.491], [9.617, 1.163, 14.316], [6.265, 4.672, 18.868], [4.853, 6.468, 20.706], [3.74, 4.718, 20.999], [2.327, 9.975, 20.513], [3.547, 4.684, 18.882], [10.389, 4.287, 14.119], [-0.045, 9.893, 13.721], [10.09, 4.593, 16.612], [3.558, 9.91, 16.811], [1.103, 5.762, 13.678], [6.695, 0.014, 11.884], [0.801, 2.494, 17.19], [5.758, 8.262, 15.135], [4.937, 0.102, 18.464], [6.99, 4.147, 15.028], [1.834, 1.149, 15.243], [5.517, 0.376, 15.213], [1.347, 2.426, 13.192], [7.338, 6.874, 15.371]]}, "notes_on_the_results": {"known_limit": "Where our DFT code holds a lanthanide's 4f shell in the core, it uses pslibrary's PAW files with an added f projector. That projector was set by agreement with VASP, so a repeat in VASP isn't wholly independent. "}, "run_times": ["melt and quench of 2 cells with the learned potential PET-MAD, 64 runs (158 atoms): 2,025 to 6,160 s each on 4 vCPUs (AMD EPYC, Intel Xeon).", "r²SCAN relaxation in our DFT code, 128 runs (158 atoms): 114 to 981 s each on 16 vCPUs (AMD EPYC, Intel Xeon).", "HSE06 single point in our DFT code, 4 runs (158 atoms): 711 to 928 s each on 16 vCPUs (Intel Xeon)."]}